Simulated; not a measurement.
{"material": "A free film of monoclinic (P2₁/c) Hf0.5Zr0.5O2 with (001) faces, 6 layers of cations thick, at its crystal's own lattice, with 1 × (HCl taken up) on each face of the cell", "series": ["A free film of monoclinic (P2₁/c) Hf0.5Zr0.5O2 with (001) faces, 6 layers of cations thick, at its crystal's own lattice, with both faces ended alike. What changes is the ending.", "A free film of a compound in the phase monoclinic (P2₁/c) with (001) faces, 6 layers of cations thick, at its crystal's own lattice, with 1 × (HCl taken up) on each face of the cell. What changes is the compound.", "A free film of monoclinic (P2₁/c) Hf0.5Zr0.5O2 with (001) faces, 6 layers of cations thick, at its crystal's own lattice, with n × (HCl taken up) on each face of the cell. What changes is the number n.", "A free film of Hf0.5Zr0.5O2 with faces that come from the fluorite cube's {100}, 6 layers of cations thick, at its crystal's own lattice, with 1 × (HCl taken up) on each face of the cell. What changes is the phase and its face."], "method": "Plane-wave PAW DFT in VASP 6.6.1, with static nuclei and a 600 eV cutoff, on a neutral periodic film of Hf6Zr6O24Cl2H2 with 14 Å of vacuum and a dipole correction. It was cut from the crystal's r²SCAN+rVV10 structure (indexed on a cell of 5.109, 5.208 and 5.269 Å at 90.0°, 99.2° and 90.0°), with a face of 5.109 × 5.208 Å at 90.0°. Hf and Zr fill alternate planes, which cross the film. Energies are on a 2×2 k-mesh that is shifted off Γ. Levels are on a 2×2 one with Γ, which can miss a band's edge, and so are HSE06's energies, as differences from r²SCAN+rVV10's. One-shot HSE06 is HSE06's energy and levels on r²SCAN+rVV10's orbitals, without self-consistency. There is no vibrational energy, substrate or electrode. The learned potential PET-MAD, with an electrostatic term of ours, relaxed 846 arrangements of a face on 1 cut of the crystal, with the inside held, and then 46 whole films. With its steps, r²SCAN+rVV10 relaxed 4 structures, and this is the lowest that keeps the phase. The others ended +0.05, +0.06 and +0.10 eV from it. No larger cell was searched, and no other phase unless the film fell into it. Every atom was free, with no symmetry. The other functionals' values are single points on that structure and on its crystal's. By our own marks, a film keeps its phase if at most a twentieth of its middle layers' bonds break, as few are new, and as vectors they lie within 0.42 Å of the crystal's on average. A bond that moves by over 1.2 Å counts as broken.", "known_errors": ["We have no measured energy for this sort of ending.", "The crystals' ionisation energies in HSE06, one-shot or self-consistent, against 9 from photoemission on oxides and GaN: 7% off on average (our mark is 10%), and 3 are too large in size; the changes between them are 71% off (mark 50%), and 24 of 27 go the right way. This missed our marks.", "A search with twice the effort, from another seed, found a lower form, by over 0.02 J/m², in 3 of 34 films with an ending or moved ions that keep their phase. The largest gain was 0.09 J/m², or 8% of their mean surface energy.", "The records give the forms so found, but a film with no such start may have missed as much.", "With hydrogen on the faces, the levels depend on which of several nearly tied arrangements is lowest. In 33 of our first 94 watered films with several forms, those within 0.1 eV of each other differed by over 0.5 eV in the vacuum's step, and by up to 1.9 eV, or 30% of an ionisation energy.", "In PBEsol, Quantum ESPRESSO's energies for each area differ from VASP's by 1.1% on average, in 82 of our bare films.", "On average over the 306 of our bare Hf0.5Zr0.5O2 films that had both, one-shot HSE06 differs from self-consistent HSE06 by 0.2% in the energy for each area, +0.05 eV (+0.6%) in the ionisation energy and +0.13 eV (+2.4%) in the gap."], "thickness_at_the_crystal's_density_nm": 1.56, "r²SCAN+rVV10_phase": "Of the 42 bonds that its middle has as cut, it has broken 0, and it has made 0 new. As vectors they lie 0.04 Å from the crystal's. The coordination there is 6.7. So it keeps its phase.", "energies": {"about": "The film's energy over that of its crystal and the gases, for the area of its two faces, so it's their mean. The cell takes up 2 HCl, as free molecules at 0 K.", "surface_energy_J_per_m2": {"r²SCAN+rVV10": 0.595, "r²SCAN": 0.474, "PBEsol": 0.462, "LDA": 0.489, "one-shot HSE06": 0.425, "HSE06": 0.424, "spread_as_percent_of_the_main_value": 29}, "the_compound's_usual_phase": "monoclinic (P2₁/c)", "the_film's_energy_over_that_phase's_crystal_and_the_gases_meV_per_cation": {"r²SCAN+rVV10": 165.0, "r²SCAN": 131.6, "PBEsol": 127.9, "LDA": 135.6, "one-shot HSE06": 117.8, "HSE06": 117.5}, "its_own_crystal's_part_of_that_meV_per_cation": {"r²SCAN+rVV10": 0.4, "r²SCAN": 0.3, "PBEsol": 0.1, "LDA": 0.3, "one-shot HSE06": 0.1, "HSE06": 0.1}, "coverage": "3.76 × (HCl taken up) per nm²", "energy_of_the_change_from_the_bare_film_eV": {"for": "each (HCl taken up)", "r²SCAN+rVV10": -2.208, "r²SCAN": -1.985, "PBEsol": -1.922, "LDA": -2.353, "one-shot HSE06": -1.856, "HSE06": -1.854, "methods_agree_on_the_sign": "yes"}}, "r²SCAN+rVV10_stress": {"about": "The film's stress beyond its crystal's, as the mean of its two faces. It's positive where a face would shrink, and x is along the cell's first axis.", "surface_stress_N_per_m": {"xx": 0.95, "yy": -1.57, "xy": 1.87}}, "levels_eV": {"the_top's_vacuum_over_the_bottom's": {"r²SCAN+rVV10": 0.67, "r²SCAN": 0.67, "PBEsol": 0.64, "LDA": 0.63, "HSE06": 0.7}, "about_the_edges": "Against the vacuum beside each face. The film's own edges are its last filled and first empty levels, wherever in the film they lie. The crystal's edges are those of the bulk, placed by the mean potential at the middle layers' cations, so they leave out surface states and confinement.", "the_film's_own_edges": {"r²SCAN+rVV10": {"top": {"ionisation_energy": 7.69, "electron_affinity": 3.73}, "bottom": {"ionisation_energy": 7.02, "electron_affinity": 3.06}, "gap": 3.96}, "one-shot HSE06": {"top": {"ionisation_energy": 8.4, "electron_affinity": 3.27}, "bottom": {"ionisation_energy": 7.73, "electron_affinity": 2.6}, "gap": 5.13}, "HSE06": {"top": {"ionisation_energy": 8.36, "electron_affinity": 3.38}, "bottom": {"ionisation_energy": 7.66, "electron_affinity": 2.68}, "gap": 4.99}}, "the_crystal's_edges": {"r²SCAN+rVV10": {"top": {"ionisation_energy": 8.13, "electron_affinity": 3.81}, "bottom": {"ionisation_energy": 7.45, "electron_affinity": 3.13}, "gap": 4.32}, "one-shot HSE06": {"top": {"ionisation_energy": 8.86, "electron_affinity": 3.36}, "bottom": {"ionisation_energy": 8.19, "electron_affinity": 2.68}, "gap": 5.51}, "HSE06": {"top": {"ionisation_energy": 8.87, "electron_affinity": 3.46}, "bottom": {"ionisation_energy": 8.18, "electron_affinity": 2.76}, "gap": 5.41}}, "change_in_the_crystal's_ionisation_energy_from_the_bare_film_as_the_faces'_mean": {"r²SCAN+rVV10": 0.11, "one-shot HSE06": 0.12, "HSE06": 0.14, "methods_agree_on_the_sign": "yes"}}, "r²SCAN+rVV10_structure": {"about": "Coordinations are Hoppe's effective ones, with their weighted bond lengths. An anion's charge is Bader's, with its hydrogens'. A face's anions are those down to 1.2 Å under its outer layer of cations.", "space_group_within_0.05_A": "P1", "its_cut_leaves_two_like_faces": true, "the_crystal": {"coordination": 6.7, "bond_A": 2.134, "bader_charge_e": 2.66, "anions": ["4 O on 3 cations at 2.09 Å, -1.31 e", "4 O on 4 cations at 2.20 Å, -1.36 e"]}, "layers_of_cations_from_the_top": {"coordination": [5.5, 6.7, 6.7, 6.7, 6.7, 5.5], "bond_A": [2.113, 2.134, 2.134, 2.134, 2.133, 2.112], "bader_charge_e": [2.62, 2.66, 2.66, 2.66, 2.66, 2.62]}, "spacings_between_them_A": [2.56, 2.592, 2.591, 2.592, 2.563], "their_changes_from_the_crystal's_percent": [-1.6, -0.4, -0.4, -0.3, -1.4], "each_face's_anions_and_any_foreign_ones_inside": {"top": ["1 Cl on 1 cation at 2.45 Å, -0.68 e", "1 O on 2 cations at 1.98 Å, -1.25 e", "1 O on 3 cations at 2.06 Å, -1.29 e", "1 O on 4 cations at 2.20 Å, -1.36 e", "1 OH on 2 cations at 2.15 Å, -0.67 e"], "bottom": ["1 Cl on 1 cation at 2.47 Å, -0.70 e", "1 O on 2 cations at 1.97 Å, -1.25 e", "1 O on 3 cations at 2.07 Å, -1.29 e", "1 O on 4 cations at 2.20 Å, -1.35 e", "1 OH on 2 cations at 2.13 Å, -0.67 e"]}, "cell_A": [[5.109, 0.0, 0.0], [0.0, 5.208, 0.0], [0.0, 0.0, 31.5]], "fractional_positions": {"Cl": "0.5280 0.1622 0.7772; 0.6894 0.7918 0.2228", "H": "0.3878 0.6350 0.7670; 0.8369 0.2907 0.2255", "O": "0.3709 0.6736 0.7372; 0.9842 0.1392 0.7118; 0.8388 0.6551 0.6883; 0.4879 0.2439 0.6667; 0.3886 0.7644 0.6575; 0.0471 0.3581 0.6311; 0.9089 0.8554 0.6069; 0.5608 0.2600 0.5825; 0.4621 0.7424 0.5755; 0.1219 0.1495 0.5508; 0.9892 0.6488 0.5248; 0.6409 0.2416 0.4997; 0.5419 0.7587 0.4932; 0.1992 0.3480 0.4691; 0.0688 0.8529 0.4426; 0.7201 0.2603 0.4176; 0.6217 0.7428 0.4105; 0.2797 0.1508 0.3868; 0.1435 0.6430 0.3612; 0.7921 0.2363 0.3359; 0.6985 0.7539 0.3268; 0.3504 0.3466 0.3047; 0.2131 0.8624 0.2812; 0.8325 0.2872 0.2560", "Zr": "0.6345 0.9661 0.7086; 0.6895 0.5456 0.6264; 0.7728 0.9608 0.5443; 0.8525 0.5417 0.4620; 0.9335 0.9603 0.3796; 0.0228 0.5537 0.2967", "Hf": "0.1661 0.4515 0.6939; 0.2579 0.0403 0.6136; 0.3372 0.4589 0.5311; 0.4182 0.0412 0.4489; 0.4979 0.4576 0.3667; 0.5610 0.0359 0.2868"}}, "run_times": ["a search of the faces with the learned potential PET-MAD, 5 runs (36 to 40 atoms): 219 to 433 s each on 16 vCPUs (AMD EPYC, Intel Xeon).", "relaxations with the learned potential PET-MAD, 2 runs (36 to 40 atoms): 30 to 45 s each on 8 vCPUs (AMD EPYC, Intel Xeon).", "a film's PBEsol single point in Quantum ESPRESSO (36 atoms): 506 s on 16 vCPUs (AMD EPYC).", "a crystal's PBEsol single point in Quantum ESPRESSO (12 atoms): 38 s on 8 vCPUs (AMD EPYC)."]}